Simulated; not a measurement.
{"property": "XPS core-level shifts at a defect", "host": "rutile GeO₂", "formula": "GeO2", "space_group": "P4_2/mnm", "defect": "As on a site of Ge next to N on a site of O", "symbol": "As_Ge–N_O(0)", "charge": 0, "series": ["Core-level shifts of N in rutile GeO₂", "Core-level shifts of As in rutile GeO₂", "Core-level shifts of the host's atoms around a guest on a site of Ge next to N on a site of O in rutile GeO₂"], "method": "Every value is calculated by DFT, and not measured, in the plane-wave PAW program VASP 6.6.1. The cell has 144 sites, on a lattice from r²SCAN in our DFT code, with one mean-value k-point, a cutoff of 410 eV, a finer grid for the density than usual and the PAW files As_GW, Ge_d_GW, N and O. The start is the lowest state of this charge in an earlier search of many sites, shapes and spins, in r²SCAN and HSE06. Its relaxation is in the meta-GGA r²SCAN, as a closed shell. That state's bonds, charges and core levels are used to choose at most three atoms, within 5.5 Å of the defect. On that structure, r²SCAN, the screened hybrid HSE06 and the GGA PBEsol give each one's binding energy as the difference of two total energies (ΔSCF), without and with a whole core hole. Its electron leaves the cell, the valence electrons relax, and the atoms and the other core electrons are held. The hole has no spin, and there is no spin–orbit coupling. Such an energy holds a constant of the PAW file, so only its shift is given, from a reference in the same supercell. Our own code aligns each cell with the perfect one by its far atoms' core levels, and takes out the potential of a charged defect's images, as Kumagai and Oba's point charges (Phys. Rev. B 89, 195205) in the crystal's calculated static permittivity. Bader charges are from critic2, with the smooth valence density summed in the whole density's basins, so they can differ from all-electron ones. The warm-ups start from neutral atoms' density, which in a charged cell draws a harmless warning from VASP's mixer (BRMIX).", "definitions": "A positive shift is to a higher binding energy. It's that between two peaks of one sample, with one Fermi level, in the limit of few defects. A defect that moves the Fermi level also moves all the peaks together, which isn't counted. A charged defect's own potential is counted, with no screening by free carriers or by a nearby defect of the other sign. The initial-state part is from the Kohn–Sham core level in the ground state, and the screening part is the rest, which is negative where the electrons screen the hole better than at the reference. The final state is the one that an SCF with a closed shell reached, and there are no satellites, widths or intensities. Few atoms lie beside a dilute defect, so a shift doesn't show that its peak could be seen. A small v is a vacancy.", "lab_check": "This method missed its lab check, whose mark was a mean miss of 25%. On 36 shifts of a host's atom with one or two known bonds changed, r²SCAN's mean miss was 0.63 eV, or 56% of the measured shifts' mean size (59% in HSE06 and 52% in PBEsol). Of the 34 that were measured at 0.3 eV or more, it gave 33 the right sign and 1 almost no shift, but it gave the smaller shift of Si–H in silicon the wrong sign. All are lines of O, C, Si, Ge or As, so no metal's line was checked, and none was measured at a lone defect in a bulk crystal. They are of the same bond at a surface, at an interface or in a film, where its strain, screening and charge differ. Our shift was too large in 13 of the 14 where our defect was charged (mostly O–H), and too small in 15 of the 22 where it was neutral. On 6 shifts between two forms of a guest, mostly in heavily doped or implanted samples, r²SCAN's mean miss was 2.55 eV (89%), with every sign right. Most of that miss is from two shifts in SiO₂ between forms of opposite charge, which it made about 2.5 times too large.", "known_error": "In our tests in r²SCAN, a cell about twice as large moved 35 shifts at 16 charged defects by a mean 0.02 eV (1.5% of their mean size) and at most 0.08, and 12 shifts at 6 neutral ones by a mean 0.04 eV (6%) and at most 0.15, at a deep defect in silicon. A cutoff of 600 eV with harder PAW files for the light elements moved 20 shifts by a mean 0.01 eV (0.7%). Like atoms' core levels in the perfect cells differ by up to 0.04 eV, and mostly by under 0.01, so a shift of under 0.1 eV means little. Searching 61 defects again, with three times the random moves, found a lower state at 7 of their 183 stable charges (4%).", "notes": ["This PAW file for As freezes the shallow 3d shell that holds the hole, which can put its shifts off, above all beside O or F. "], "lines": [{"line": "N 1s", "atom": "N1", "which": "the defect's own N", "neighbours_in_r²SCAN": "1 As at 1.78 Å and 2 Ge at 1.85 to 1.86 Å", "Bader_charge_in_r²SCAN_e": -1.51, "against": "the line of N_O(-1) in the same crystal", "shift_eV": {"r²SCAN": 0.98, "HSE06": 1.01, "PBEsol": 0.92}, "agreement_between_methods": "The three methods agree on the sign. They span 0.09 eV, or 9% of their mean size.", "parts_in_r²SCAN_eV": {"initial_state": 1.02, "screening": -0.04}, "alignment_and_images_included_in_r²SCAN_eV": 0.31, "reference_sites_in_r²SCAN": [{"neighbours": "3 Ge at 1.82 Å", "Bader_charge_e": -1.61}]}, {"line": "As 3d", "atom": "As2", "which": "the defect's own As", "neighbours_in_r²SCAN": "1 N at 1.78 Å and 5 O at 1.85 to 1.90 Å", "Bader_charge_in_r²SCAN_e": 2.68, "against": "the line of As_Ge(+1) in the same crystal", "shift_eV": {"r²SCAN": -0.88, "HSE06": -0.88, "PBEsol": -0.82}, "agreement_between_methods": "The three methods agree on the sign. They span 0.06 eV, or 7% of their mean size.", "parts_in_r²SCAN_eV": {"initial_state": -0.84, "screening": -0.04}, "alignment_and_images_included_in_r²SCAN_eV": -0.27, "reference_sites_in_r²SCAN": [{"neighbours": "6 O at 1.83 to 1.86 Å", "Bader_charge_e": 2.79}]}, {"line": "Ge 2p", "atom": "Ge6", "which": "the Ge whose bonds the defect changes most, or one of several such, which is on or near a site of its own, 1.9 Å from the nearest part of the defect", "neighbours_in_r²SCAN": "1 N at 1.86 Å and 5 O at 1.90 to 1.96 Å", "Bader_charge_in_r²SCAN_e": 2.53, "against": "the line of Ge in the perfect crystal", "shift_eV": {"r²SCAN": -0.43, "HSE06": -0.43, "PBEsol": -0.39}, "agreement_between_methods": "The three methods agree on the sign. They span 0.04 eV, or 10% of their mean size.", "parts_in_r²SCAN_eV": {"initial_state": -0.35, "screening": -0.08}, "alignment_and_images_included_in_r²SCAN_eV": 0.04, "reference_sites_in_r²SCAN": [{"neighbours": "6 O at 1.88 to 1.91 Å", "Bader_charge_e": 2.58}]}], "structure_in_r²SCAN": {"shape": "One N lies on a 3-fold site of O, with 1 As at 1.78 Å and 2 Ge at 1.85 to 1.86 Å. One As lies on a 6-fold site of Ge, with 1 N at 1.78 Å and 5 O at 1.85 to 1.90 Å. Those two atoms are 1.78 Å apart.", "largest_force_eV_per_Å": 0.02, "triplet_above_the_closed_shell_at_this_structure_and_k_point_eV": 2.76, "nearest_and_most_shifted_atoms": {"columns": "atom, x, y and z (Å from the defect's middle), Bader charge (e), and initial-state shift (eV; As 3d, Ge 2p, N 1s and O 1s) from its own site in the perfect crystal, or for one of the defect's own atoms from its reference", "rows": ["N1 0.406 -0.406 -0.682 -1.51 +1.02", "As2 -0.406 0.406 0.683 +2.68 -0.84", "Ge3 -0.406 0.406 -2.127 +2.51 -0.31", "O4 0.410 -0.410 2.134 -1.24 +0.42", "O5 -1.313 1.313 -0.665 -1.24 +0.16", "Ge6 1.722 -1.722 -0.701 +2.53 -0.35", "O7 -1.271 1.271 2.100 -1.22 +0.45", "O8 0.881 1.800 0.742 -1.25 +0.26", "O9 -1.800 -0.881 0.742 -1.25 +0.26", "O10 0.905 1.821 -2.158 -1.29 -0.10", "O11 2.656 -0.930 0.750 -1.30 -0.14", "O12 0.929 -2.656 0.750 -1.30 -0.14", "O13 -1.821 -0.905 -2.158 -1.29 -0.10", "O14 2.639 -0.919 -2.158 -1.29 -0.14", "O15 0.919 -2.639 -2.158 -1.29 -0.14", "O16 0.426 -0.426 -3.593 -1.30 -0.09", "Ge17 -0.439 0.439 3.594 +2.58 +0.17"]}, "references": {"As_Ge(+1)": "One As lies on a 6-fold site of Ge, with 6 O at 1.83 to 1.86 Å.", "N_O(-1)": "One N lies on a 3-fold site of O, with 3 Ge at 1.82 Å."}, "primitive_cell_Å": ["0.0000 0.0000 2.8701", "4.4116 0.0000 0.0000", "0.0000 4.4116 0.0000"], "supercell_matrix": [[3, 0, 2], [-3, 2, 0], [-3, 0, 2]], "nearest_image_Å": 12.3}, "run_times": ["r²SCAN relaxation in VASP, with core levels and a triplet's single point, 3 runs (144 atoms): 675 to 1,053 s each on 16 vCPUs (Intel Xeon).", "r²SCAN relaxation of the perfect cell in VASP, with core levels (144 atoms): 446 s on 16 vCPUs (AMD EPYC).", "r²SCAN single point in VASP, and its Bader charges in critic2, 4 runs (144 atoms): 294 to 471 s each on 16 vCPUs (AMD EPYC, Intel Xeon).", "r²SCAN single points without a core hole and with each, in VASP, from a semilocal warm-up, 5 runs (144 atoms): 334 to 969 s each on 16 vCPUs (AMD EPYC, Intel Xeon).", "HSE06 single point without a core hole, in VASP, from a semilocal warm-up, 4 runs (144 atoms): 1,291 to 1,647 s each on 16 vCPUs (AMD EPYC).", "HSE06 single point with a core hole, in VASP, from a semilocal warm-up, 7 runs (144 atoms): 765 to 1,619 s each on 16 vCPUs (AMD EPYC, Intel Xeon).", "PBEsol single points without a core hole and with each, in VASP, from a semilocal warm-up, 5 runs (144 atoms): 212 to 864 s each on 16 vCPUs (AMD EPYC).", "PBEsol single point without a core hole, in VASP, from a semilocal warm-up (144 atoms): 263 s on 16 vCPUs (AMD EPYC)."]}